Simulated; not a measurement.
{"formula": "Th6Mg23", "space_group": "Fm-3m", "property": "surface energy and work function", "of": {"face": "(1 0 0)", "termination": "half a plane of Mg, with Th at 0.92 Å beneath it as cut"}, "method": {"name": "r²SCAN on a slab", "program": "dft", "known_error": "In our r²SCAN tests, work functions were 0.2 eV too low on average and up to 0.7 (37 faces of 16 crystals), and five elements' mean surface energies within 21% of measurement; compounds' are untested."}, "notes": ["The surface stress is rough: in our test on one face of a metal, it went from 0.8 to 1.9 N/m with the mesh and the thickness.", "The cut leaves half of one plane on each side, and a face that ends in a whole plane can have very different values.", "The cut breaks 31.3 Mg–Mg (2.92 to 3.20 Å) and 15.7 Th–Mg (3.69 Å) bonds per nm², for the two new faces together.", "The slab is bare and stoichiometric. A learned potential (PET-OMat) chose its cut and starting positions, from which r²SCAN relaxed it, with its middle held. A reconstruction may have been missed, and no other thickness was tried.", "The values leave out spin–orbit coupling."], "caution": "Some of these results are doubtful; see the notes after them.", "structure": {"cell": {"a": 14.291}, "sites": [["Th", "24e", 0.3142, 0, 0], ["Mg", "4a", 0, 0, 0], ["Mg", "24d", 0, 0.25, 0.25], ["Mg", "32f", 0.1199, 0.1199, 0.1199], ["Mg", "32f", 0.3292, 0.3292, 0.3292]], "relaxed_in": "r²SCAN", "starting_structure": "a calculated one from the Materials Project", "slab": {"atoms": 58, "thickness_A": 14.3, "surface_cell": {"a": 10.11, "b": 10.11, "gamma": 90.0}}}, "values": {"surface_energy_J_per_m2": 0.95, "work_function_eV": 3.49, "tensile_surface_stress_averaged_over_directions_N_per_m": 0.5, "outer_atoms_move_out_from_slab_middle_A": {"Mg": -0.34}}, "ground_state": {"method": "r²SCAN", "program": "dft", "energy_above_hull_meV_per_atom": 0, "magnetic_order": "none"}, "notes_on_the_results": {"notes": ["Relaxing moves Th atoms by up to 1.2 Å, so the values are of a face that has rearranged, and may no longer end as it was cut.", "Another cut of this face gives 0.99 J/m², as the mean of its two sides."]}, "run_times": {"this_property": ["The learned potential PET-OMat, first guess at the structure, which DFT may not use (29 atoms): 11 s on 4 vCPUs (AMD EPYC).", "The learned potential PET-OMat, screening and relaxations of candidate slabs, 4 runs: from 1.8 min (at most 112 atoms, 1 face) to 6.0 min (at most 192 atoms, 3 faces) on 16 vCPUs (AMD EPYC), summing to 12 min.", "r²SCAN relaxation in a fixed cell, 7 runs (cell with vacuum): from 46 s (58 atoms, 16 k-points, 6 steps) to 5.8 min (87 atoms, 12 k-points, 6 steps) on 16 vCPUs, summing to 22 min.", "r²SCAN single point, 10 runs: from 41 s to 2.2 min (both of those: 58 atoms, 36 k-points, cell with vacuum) on 16 vCPUs, summing to 13 min.", "Together these used 13 vCPU-hours.", "These runs were for 7 cuts of its faces together."]}}